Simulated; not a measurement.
{"formula": "Te3Se", "space_group": "Pmmn", "property": "orbital make-up of the electronic states", "method": {"name": "r²SCAN+rVV10, with Löwdin's projections of the states", "program": "our DFT code", "known_error": "In our tests on 61 crystals, our DFT code and VASP agreed within 0.05 eV on a centre and 1 point on a share nine times in ten, but another choice of orbitals often changes a share by 10 to 60% of itself, and typically moves a centre by 0.1 eV, or by 0.3 for an early metal's d and 0.7 for a metal's p."}, "notes": ["Our DFT code projects the states on free atoms' orbitals, made orthogonal by Löwdin's method, and our own script averages over energy, so counts and shares are approximate.", "A shell's centre is the mean energy of the middle 80% of its filled states, over all its element's atoms, and its marks are the means around their 10% and 90% points. Its count includes its share of the bonds, so a formally empty shell has one too.", "Energies are from the Fermi level, and states are counted down to −17 eV. A shell may have gaps between its marks, so its centre is a mean and needn't be a level. Weight in a distant band can pull a mark far out, and the centre too.", "Densities of states are of both spins, and are converged to about 5%, except beside narrow peaks and in dips. Those at the Fermi level are averaged over about 0.1 eV, so beside a steep edge they take in its tail.", "The rest of the states lies in shells that aren't named, such as most elements' outer s, or in no orbital, as between the atoms.", "These states are calculated without spin–orbit coupling, which would split Se 4p and Te 5p."], "structure": {"origin_choice": 2, "cell": {"a": 8.168, "b": 11.864, "c": 7.519}, "sites": [["Te", "2a", 0.25, 0.25, 0.0147], ["Te", "4e", 0.25, 0.5937, 0.3503], ["Te", "4f", 0.0039, 0.25, 0.4861], ["Te", "8g", 0.0025, 0.5798, 0.8315], ["Se", "2b", 0.25, 0.75, 0.0846], ["Se", "4e", 0.25, 0.0459, 0.6775]], "relaxed_in": "r²SCAN+rVV10", "starting_structure": "a calculated one from the Alexandria database"}, "values": {"filled_shells": {"Te 5s": {"electrons_per_atom": 1.9, "centre_eV": -11.52, "lower_mark_eV": -13.8, "upper_mark_eV": -6.5}, "Te 5p": {"electrons_per_atom": 3.9, "centre_eV": -3.42, "lower_mark_eV": -7.2, "upper_mark_eV": -0.8}, "Se 4p": {"electrons_per_atom": 4.3, "centre_eV": -3.25, "lower_mark_eV": -6.5, "upper_mark_eV": -1.0}}, "states_at_the_fermi_level_per_eV_per_atom": 0.24, "mean_states_per_eV_per_atom_in_ranges_from_the_fermi_level": {"−1.5 to 0 eV": 0.58, "−0.3 to 0 eV": 0.36, "0 to 0.3 eV": 0.35, "0 to 1.5 eV": 0.58}, "shares_at_the_fermi_level_percent": {"Te 5p": 79, "Se 4p": 14, "Te 5s": 4, "the rest": 3}, "states_at_the_fermi_level_per_eV_per_atom_of_its_element": {"Te 5s": 0.014, "Te 5p": 0.26, "Se 4p": 0.13}}, "ground_state": {"method": "r²SCAN+rVV10", "program": "our DFT code", "energy_above_hull_meV_per_atom": 117, "magnetic_order": "none"}, "notes_on_the_results": {"notes": ["Within 1.5 eV of the Fermi level the density of states, per eV and atom and averaged over about 0.1 eV, is highest (0.76) at +0.80 eV. Within 1.5 eV of the Fermi level it is lowest (0.24) at the Fermi level.", "The remaining notes are on the crystal's structure and ground state.", "Spin–orbit coupling takes the ground state's density of states at the Fermi level from 0.24 to 0.31 per eV per atom."]}, "run_times": {"this_property": ["Our DFT code, r²SCAN+rVV10 single point with density of states (24 atoms, 75 k-points, 432-point k-mesh for the density of states): 63 s on 16 vCPUs (AMD EPYC)."]}}